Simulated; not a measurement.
{"formula": "EuO2", "space_group": "C2/m", "property": "band gap", "method": {"name": "HSE06, without phonons or spin–orbit coupling", "program": "dft", "known_error": "We have no test on trivalent europium, whose empty 4f level may set the gap, and in our tests on three chalcogenides of divalent europium, whose gaps start from 4f levels, HSE06 was 1 to 1.5 eV narrower than the measured gap."}, "notes": ["Whether the gap is direct is judged in the zone of the magnetic cell, which is twice as large as the crystal's primitive cell and folds its bands.", "HSE06 with spin–orbit coupling isn't set up here for magnets.", "Spin–orbit coupling, which is left out, splits a partly filled f shell, and may change this gap markedly.", "The remaining notes are on the crystal's structure and ground state.", "r²SCAN puts Eu's filled 4f levels too high, which narrows the gap of a compound of divalent Eu or closes it, and its volume can be 5% too small. It also binds trivalent Eu too weakly, by about 0.6 eV for each Eu atom beyond its usual error, in our test against measurement.", "r²SCAN can choose the wrong magnetic order, or give one to a crystal that really has none."], "caution": "The crystal's structure or ground state is in some doubt; see the notes after the results.", "values": {"band_gap_eV": 3.33, "gap_type": "indirect, but nearly direct", "least_direct_gap_eV": 3.35, "band_gap_with_spin_orbit_eV": null}, "structure": {"cell": {"a": 6.521, "b": 3.978, "c": 6.408, "beta": 98.37}, "sites": [["Eu", "4i", 0.2032, 0, 0.2292], ["O", "4i", 0.1512, 0, 0.86], ["O", "4i", 0.4237, 0, 0.5737]], "relaxed_in": "r²SCAN", "starting_structure": "a guess, made by putting other elements into another crystal's structure, and relaxing or resizing it with learned potentials"}, "ground_state": {"method": "r²SCAN", "program": "dft", "energy_above_hull_meV_per_atom": 0, "band_gap_eV": 0.54, "magnetic_order": "antiferromagnetic", "kind_of_order_is_decided_in_this_method": false}, "notes_on_the_results": {"notes": ["The remaining notes are on the crystal's structure and ground state.", "Its Eu has a moment of about 6 μB, which marks it as trivalent, or nearly so. The real trivalent ion has no moment in its ground state, since its orbital moment, which is left out here, cancels its spin. r²SCAN also puts its one empty majority-spin 4f level at or just above the Fermi level, which closes any real gap or makes it far too narrow.", "The magnetic order is undecided, since the lowest states are too close to rank with confidence.", "The gap depends on the order: in r²SCAN and on the same k-points, another state, with a net moment of 6.0 μB per formula unit, has a gap that is 0.21 eV narrower."]}, "run_times": {"this_property": ["HSE06 single point with band energies (12 atoms, 60 k-points, bands at 6 k-points, spin-polarised): 15 s on 16 vCPUs (AMD EPYC)."]}}